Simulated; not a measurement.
{"film": "amorphous Ga–Zn oxide (Ga:Zn = 1:1)", "defect": "one added H", "method": "Plane-wave PAW DFT in VASP 6.6.1, with the potentials In_d, Ga_d_GW, Zn, O and H, at 450 eV, in a periodic amorphous cell of about 72 metal atoms, made self-consistent at the one k-point (¼, ¼, ¼). Each run begins with a rough one in PBEsol, which in a charged cell gives a BRMIX warning, as it starts from neutral atoms. Every run is a single point at a structure that r²SCAN relaxed in our DFT code, in a cell that a learned potential had quenched. A defect's structure is a minimum from a search about one site. It needn't be the lowest there, nor its charge the stable one. The cell has one defect for about 100 O, and a uniform background cancels any charge. Its O are matched to the perfect film's by the least movement, which also names any vacant site, and a distance from the defect is from the nearest of that site and its H. r²SCAN and LAK are meta-GGAs, and HSE06 is a screened hybrid. A shift is a core electron's binding energy, as XPS sees it, less its element's mean in the perfect cell. An initial-state shift has no hole, and is that of the depth of r²SCAN's 1s level, for the metals too. A shift with the hole comes from the cost in total energy of taking an electron from one atom's O 1s, In 3d, Ga 2p or Zn 2p shell and out of the cell, while the valence electrons relax, without spin, and the atoms and the other core electrons are held. That cost less the 1s level's depth is set against its mean over eight O, or two atoms of that metal, drawn at random from the perfect cell, and the difference is added to the initial-state shift. A defect's cell is aligned with the perfect one on the levels of the half of the atoms that lie furthest from the defect. The atoms described are any hydroxyl's O, the nearest metal to any H on metal and, where electrons are trapped, the nearby metal or pair of metals whose spheres gain most s electrons in r²SCAN. Beside an H, those must also match the metals that hold the electrons in our DFT code. If that leaves no O or no metal, the most changed one is added, which is that within 4 Å whose 1s level the defect moves most, up or down. In, Ga and Zn count as bonded to O within 2.65, 2.35 and 2.5 Å, and to H within 2.45, 2.2 and 2.25, and H to O within 1.3.", "film's_making": "The film is modelled by 8 cubic, periodic and stoichiometric cells of 162 atoms, with no surface and no hydrogen of their own. A learned potential cooled each from a melt, at 10 K/ps from 1,900 to 700 K, at no pressure. r²SCAN relaxed the cells to zero pressure, though a cube keeps a shear stress of about 1 GPa, and aged them: it put a vacancy (neutral, and +2) or a proton at each O, or a hydride beside each metal atom, relaxed, undid that and relaxed again, and kept any form that was over 0.04 eV lower with no O–O or metal–metal bond. A wider search can still find lower ones. A sputtered or ALD film isn't made so, and its structure may differ.", "known_errors": "An initial-state shift can have the wrong sign beside a defect: in our first 450 or so defects, r²SCAN's hole added 0.4 to 1.0 eV at a hydroxyl, and took 0.3 to 1.0 eV from a metal with trapped electrons, 0.2 ± 0.1 from a hydride's metal and 0.1 ± 0.2 from an O beside a vacancy. Beside a charged defect that was alone, with no free carriers, the shifts would be roughly 0.2 eV higher for each positive charge and lower for each negative one, which can be 100% of them, and that isn't added. The few drawn atoms leave the zero of the shifts with a hole unsure by about 0.04 eV, or 8% of a shift of 0.5 eV. In five defects' cells, a cutoff of 600 eV or four k-points moved r²SCAN's shifts by at most 0.01 eV, or 2% of their mean size. Between gases, such shifts were within about 5% of those of PySCF with all electrons, though each metal had only two or three gases. No larger cell was tried, and no second code has repeated a film.", "lab_check": "Against hydroxyls' measured O 1s shifts in eight crystalline hydroxides and oxyhydroxides, r²SCAN's were 14% (0.16 eV) off on average, mostly too small, which passes our bar of 25%. LAK's and HSE06's were 12% off. In amorphous InGaZnO₄, ZnGa₂O₄ and ZnAl₂O₄, seven separations of O 1s from a metal's line, less the same in that metal's own oxide, were 92% (0.23 eV) off in r²SCAN, which misses that bar, though the sources themselves scatter by 0.1 to 0.3 eV. The shifts of metal–metal bonds in GaSe and InSe had the right sign and were 33% too small, but are too few for a test. No shift at a vacancy or a hydride was checked.", "series": "XPS shifts: added H atoms in amorphous Ga–Zn oxide (Ga:Zn = 1:1)", "cell": {"name": "cell 5, site 101", "atoms_with_no_defect": "Ga36 Zn36 O90", "side_Å": 12.7, "film's_density_g/cm³": 5.17}, "charge": "+1", "hydrogen_is": "a hydroxyl", "atoms_within_4_Å_of_the_defect_or_described_below,_by_their_numbers_in_this_cell,_xyz_in_Å": "H 162: 0.00 0.00 0.00; O 121: -0.64 -0.66 -0.29; Ga 17: -0.59 -2.13 0.86; O 110: 1.69 -0.16 1.83; Zn 60: -0.58 -1.16 -2.23; O 138: 2.68 0.96 -0.82; Ga 30: 3.12 -0.02 0.67; O 108: -0.32 -1.99 2.69; Zn 68: 1.41 1.57 2.62; O 76: 1.20 -1.30 -2.90; O 133: 0.66 -3.36 0.43; O 75: -2.76 -0.34 2.15; O 101: -2.26 2.53 -0.95; Zn 47: 2.51 0.12 -2.54; O 132: -0.95 0.31 -3.58; O 151: -2.39 -2.79 0.65; O 119: 2.13 2.86 1.34; Ga 24: 2.65 2.75 -0.41; O 159: -1.27 -2.97 -2.09; Zn 53: 1.50 -1.69 3.17; Zn 44: -3.64 -1.25 0.72; Zn 67: 2.47 -2.98 0.90", "about_this_form": ["The film doesn't go back once this defect is undone, so its changes include a lasting rearrangement."], "atoms": [{"line": "O 1s of atom 121", "is": "a hydroxyl's O", "neighbours_(and_how_many_O_each_metal_has)": "Ga at 1.87 Å (4 O), Zn at 2.00 Å (4 O); H at 0.966 Å", "from_the_defect_Å": 0.97, "in_the_perfect_film": "Ga at 1.83 Å (4 O), Zn at 1.90 Å (3 O), Zn at 1.96 Å (4 O)", "moved_from_there_Å": 0.24, "initial-state_shift_in_r²SCAN_eV": 0.72, "of_which_the_change_from_the_perfect_film_eV": 1.01, "shift_with_the_hole_eV": {"r²SCAN": 1.58, "LAK": 1.68, "HSE06": 1.62}}, {"line": "Zn 2p of atom 53", "is": "the most changed metal within 4 Å", "neighbours": "O at 1.90, 2.03, 2.04 and 2.05 Å; nearest metal Zn at 2.79 Å", "from_the_defect_Å": 3.89, "in_the_perfect_film": "O at 1.86, 1.94 and 1.99 Å; nearest metal Zn at 2.90 Å", "moved_from_there_Å": 0.14, "initial-state_shift_in_r²SCAN_eV": 0.04, "of_which_the_change_from_the_perfect_film_eV": -0.65, "shift_with_the_hole_eV": {"r²SCAN": 0.02, "LAK": 0.02, "HSE06": 0.0}}], "other_atoms_within_4_Å": {"columns": "the atom (and its neighbours), its distance from the defect in Å, its initial-state shift in r²SCAN, and the change in that from the perfect film, in eV", "rows": ["Ga 17 (4 O) 2.37 -0.08 0.11", "O 110 (GaZn2) 2.50 -0.29 -0.05", "Zn 60 (4 O) 2.58 -0.36 0.15", "O 138 (Ga2Zn) 2.96 0.16 0.07", "Ga 30 (4 O) 3.20 -0.25 0.01", "O 108 (GaZn2) 3.36 -0.35 -0.07", "Zn 68 (4 O) 3.36 0.20 0.07", "O 76 (GaZn2) 3.39 -0.76 -0.02", "O 133 (GaZn2) 3.45 -0.51 -0.01", "O 75 (GaZn2) 3.52 -0.21 -0.15", "O 101 (Ga2Zn) 3.53 0.30 -0.17", "Zn 47 (4 O) 3.57 -0.23 0.12", "O 132 (Ga2Zn) 3.72 0.33 0.11", "O 151 (Ga2Zn2) 3.73 0.59 0.16", "O 119 (GaZn2) 3.81 -0.33 0.08", "Ga 24 (4 O) 3.84 -0.19 0.07", "O 159 (GaZn2) 3.85 -0.36 0.23", "Zn 44 (4 O) 3.91 -0.13 -0.21", "Zn 67 (4 O) 3.97 -0.43 -0.24"]}, "initial-state_shifts_in_r²SCAN_of_the_cell's_89_O_other_than_a_hydroxyl's": {"mean_change_from_the_perfect_film_of_the_11_within_4_Å_eV": 0.02, "greatest_eV": {"here": 1.25, "at_the_same_sites_in_the_perfect_film": 1.25}, "number_over_+0.8_eV": {"here": 2, "at_the_same_sites_in_the_perfect_film": 1}}, "rough_addition_to_the_shifts_beside_the_defect_if_it_were_alone,_with_no_background_or_free_carriers,_as_a_point_charge_in_the_film's_calculated_static_permittivity_eV": 0.24, "mean_seconds_for_one_hole_on_16_vCPUs,_with_the_last_two_starting_from_r²SCAN's_orbitals": {"the start in PBEsol": 230, "r²SCAN": 314, "LAK": 334, "HSE06": 2316}, "run_times": ["r²SCAN ground state, with core levels and field gradients, in VASP, 2 runs (162 to 163 atoms): 775 to 818 s each on 16 vCPUs (AMD EPYC).", "single points with a core hole in r²SCAN, then LAK, then HSE06, in VASP, 2 runs (163 atoms): 2,607 to 3,783 s each on 16 vCPUs (AMD EPYC, Intel Xeon).", "LAK ground state, with core levels and field gradients, in VASP (163 atoms): 603 s on 16 vCPUs (AMD EPYC).", "HSE06 ground state, with core levels and field gradients, in VASP (163 atoms): 2,596 s on 16 vCPUs (AMD EPYC)."]}